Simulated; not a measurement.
{"formula": "ZnGeP2", "space_group": "I-42d", "property": "relaxed structure and ground state", "method": {"name": "r²SCAN+D3", "program": "dft", "in_general": "The crystal is relaxed with density functional theory in a plane-wave PAW code, using r²SCAN+D3, with spin. That is r²SCAN, a meta-GGA functional, with the D3(BJ) correction for dispersion forces. DFT starts from a learned potential's guess (PET-MAD or PET-OMat) where that lies near the starting structure, and from the starting structure too where the guess goes far. A few collinear magnetic orders are tried wherever a moment survives, and the relaxation keeps the starting symmetry unless such an order lowers it. All this is at 0 K, for perfectly ordered crystals, without zero-point energy, spin–orbit coupling or a Hubbard U. D3 adds an attraction between pairs of atoms, whose strength goes by their elements and their numbers of neighbours. It is used with Becke–Johnson damping and without its three-body term. D4 has one, but its pair terms differ too, since they depend on charges and have other fitted numbers. In the binding between layers, chains or molecules, that difference outweighed the triples in about half of 38 crystals that we compared. For some elements the pairs' strength can change abruptly with the number of neighbours, which put steps of up to 75 meV per atom in the energies of their measured crystals as we scaled the cells. Such steps turned up with Cr, Mn, Fe, Co, Ni, Ge, Mo, Tc, Ru, Pd, In, Sn, W, Re, Tl and Pb, though seldom with some of them."}, "notes": ["The dispersion term of r²SCAN+D3 can change abruptly with an atom's number of neighbours. As we scaled measured crystals' cells, this put steps of up to 5 meV per atom in the energies of some with Ge. We didn't check this crystal or its elements' references for such a step. One could make its cell and energy wrong."], "values": {"volume_Å3_per_atom": 19.59, "density_g_per_cm3": 4.24, "formation_energy_eV_per_atom": -0.282, "band_gap_eV": 1.41, "least_direct_gap_eV": 1.59, "magnetic_order": "none"}, "structure": {"cell": {"a": 5.419, "c": 10.676}, "sites": [["Zn", "4a", 0, 0, 0], ["Ge", "4b", 0, 0, 0.5], ["P", "8d", 0.2538, 0.25, 0.125]], "relaxed_in": "r²SCAN+D3", "starting_structure": "a measured one from the Crystallography Open Database", "before_relaxation": {"space_group": "I-42d", "cell": {"a": 5.46, "c": 10.76}, "sites": [["Zn", "4a", 0, 0, 0], ["Ge", "4b", 0, 0, 0.5], ["P", "8d", 0.264, 0.25, 0.125]]}}, "measured": ["Measured at an unlisted temperature: a = 5.460 Å and c = 10.760 Å (Pfister, Acta Crystallographica 11, 221, 1958; COD 2310649). The relaxed volume is 2.3% smaller. In the measured cell, the relaxed fractional coordinates put every atom within 0.06 Å of its measured place."], "notes_on_the_results": {"notes": ["Relaxed ZnGeP₂: space group I-42d, 8 atoms in the primitive cell, 19.59 Å³ per atom, 4.24 g/cm³", "Neighbours: Zn has 4 P at 2.35 Å [ZnP₄ tetrahedron]. Ge has 4 P at 2.32 Å [GeP₄ tetrahedron]. P has 2 Ge at 2.32 Å and 2 Zn at 2.35 Å. The shortest Zn–Zn distance is 3.80 Å, Zn–Ge 3.80 Å and Ge–Ge 3.80 Å.", "Formation energy: −0.282 eV per atom, from hcp Zn (space group P6_3/mmc), Ge (space group Fd-3m) and black P (space group Cmce; measured enthalpies start from red P or else from white P, which lies higher).", "Magnetism: no moments survive from a start with parallel spins.", "Band gap (r²SCAN+D3): 1.41 eV, indirect, from Γ to a point near k = (0.14, 0, 1). The least direct gap is 1.59 eV, at Γ. Here k is in the reciprocal axes of the conventional cell."]}, "run_times": {"this_calculation": ["r²SCAN+D3 single point, 2 runs (8 atoms): 12 s (75 k-points, spin-polarised) and 34 s (245 k-points) on 4 vCPUs (Intel Xeon).", "r²SCAN+D3 relaxation (8 atoms, 75 k-points, 4 steps): 12 s on 4 vCPUs (Intel Xeon).", "r²SCAN+D3 single point with band energies, 2 runs (8 atoms, 75 k-points): 7 s (bands at 21 k-points) and 29 s (bands at 62 k-points) on 4 vCPUs (Intel Xeon).", "s-dftd3, D3 dispersion energies at several volumes (8 atoms): 2 s on 4 vCPUs (AMD EPYC).", "Together these used 6.4 vCPU-minutes."]}}